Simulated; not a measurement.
{"formula": "Sr2RhSnO6", "space_group": "P2_1/c", "property": "band gap", "method": {"name": "HSE06, without phonons or spin–orbit coupling", "program": "dft", "known_error": "In our one test on a magnet of a 4d or 5d metal HSE06's gap was about 2 eV wider than the measured one, and in 44 magnetic insulators of 3d metals it missed by 0.7 eV on average."}, "notes": ["Whether the gap is direct is judged in the zone of the magnetic cell, which is twice as large as the crystal's primitive cell and folds its bands.", "Spin–orbit coupling, which is left out, may change this gap.", "An atomic sphere holds only a third to three quarters of a 4d or 5d ion's spin.", "The remaining notes are on the crystal's structure and ground state.", "The magnetic orders were compared without spin–orbit coupling, which is strong on Rh, and can change which is lowest.", "r²SCAN can choose the wrong magnetic order, or give one to a crystal that really has none."], "caution": "Some of these results are doubtful; see the notes after them.", "structure": {"cell": {"a": 5.66, "b": 5.637, "c": 9.79, "beta": 125.53}, "sites": [["Sr", "4e", 0.2453, 0.0278, 0.7499], ["Rh", "2a", 0, 0, 0], ["Sn", "2d", 0.5, 0, 0.5], ["O", "4e", 0.1787, 0.2189, 0.4692], ["O", "4e", 0.2484, 0.7153, 0.4642], ["O", "4e", 0.3097, 0.0087, 0.2461]], "relaxed_in": "r²SCAN", "starting_structure": "a calculated one from the Alexandria database"}, "values": {"band_gap_eV": 1.52, "gap_type": "indirect", "least_direct_gap_eV": 1.7, "band_gap_with_spin_orbit_eV": null, "sizes_of_the_largest_moments_within_atomic_spheres_μB": {"Rh": 0.58}}, "ground_state": {"method": "r²SCAN", "program": "dft", "energy_above_hull_meV_per_atom": 43, "band_gap_eV": 0.15, "band_gap_with_spin_orbit_eV": 0.14, "magnetic_order": "antiferromagnetic"}, "notes_on_the_results": {"notes": ["HSE06 can hold up moments and open a false gap in a compound of a 4d or 5d metal that is really a metal, as many ruthenates and molybdates are.", "HSE06 with spin–orbit coupling isn't set up here for magnets. The change that the coupling makes in r²SCAN would leave a gap of 1.51 eV, but what it does to this partly filled shell there needn't hold in HSE06.", "The remaining notes are on the crystal's structure and ground state.", "The ground state's band edges weren't searched for again with spin–orbit coupling, so its gap with that may be too wide."]}, "run_times": {"this_property": ["HSE06 single point with band energies, 2 runs (40 atoms, 18 k-points, spin-polarised): 1.8 min (bands at 7 k-points) and 2.0 min (bands at 9 k-points) on 32 vCPUs (AMD EPYC)."]}}